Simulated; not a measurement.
{"formula": "Li3RhH4", "space_group": "Cmcm", "property": "relaxed structure and formation energy", "method": {"name": "r²SCAN", "program": "dft", "known_error": "On compounds other than oxides and halides in our tests, it missed measured formation enthalpies by 0.06 eV per atom and volumes by 1.6% on average. Its competing phases and elements may have used any of our builds. Put on one zero, their energies agreed within 0.13 meV per atom in nine of ten, but about one magnetic run in fifty ended in another state."}, "notes": ["A learned potential took the relaxation's first steps, and DFT finished it. No distortion of lower symmetry was looked for, except any that an order of spins or orbitals brings, so the crystal may be unstable against one.", "The hull is built from a list of measured and predicted phases of these elements, in the same method. Most of those were relaxed by a learned potential and then loosely by DFT, which in a few left the potential's cell as it was.", "In our tests the cohesive energies of 22 transition metals missed by 0.4 eV per atom on average, and a compound carries its elements' errors in proportion.", "The formation energy leaves out zero-point energy, which matters with so much hydrogen.", "A label such as Li1 counts that element's sites, in the structure's order.", "The formation energy is relative to bcc Li, fcc Rh and H₂ molecules."], "caution": "Some of these results are doubtful; see the notes after them.", "structure": {"cell": {"a": 3.743, "b": 8.901, "c": 8.793}, "sites": [["Li", "4c", 0, 0.0099, 0.25], ["Li", "8f", 0, 0.3373, 0.0699], ["Rh", "4c", 0, 0.7015, 0.25], ["H", "8f", 0, 0.1691, 0.6132], ["H", "8f", 0, 0.4362, 0.6232]], "relaxed_in": "r²SCAN", "before_relaxation": {"source": "a calculated one from the Materials Project", "space_group": "Cmcm", "cell": {"a": 3.734, "b": 8.872, "c": 8.767}, "sites": [["Li", "4c", 0, 0.0121, 0.25], ["Li", "8f", 0, 0.338, 0.0704], ["Rh", "4c", 0, 0.7032, 0.25], ["H", "8f", 0, 0.167, 0.613], ["H", "8f", 0, 0.4352, 0.6228]]}}, "values": {"formation_energy_eV_per_atom": -0.472, "energy_above_hull_meV_per_atom": 0, "cohesive_energy_eV_per_atom": 2.91, "band_gap_eV": 0.54, "gap_is_direct": false, "least_direct_gap_eV": 0.66, "density_g_per_cm3": 2.9, "volume_Å3_per_atom": 9.15, "magnetic_order": "none", "dimensions_of_bonding": 3, "is_polar": false, "nearest_neighbours_Å": {"Rh–H": 1.66, "Li–H": 1.91}, "neighbours": {"Li1": "6 H (2 at 2.00 and 4 at 2.23 Å)", "Li2": "5 H (3 at 1.91, 1 at 2.07 and 1 at 2.20 Å)", "Rh": "4 H (2 at 1.66 and 2 at 1.67 Å) [RhH₄ square, angles 85 to 92°]", "H1": "1 Rh at 1.67 Å and 4 Li (2 at 1.91, 1 at 2.00 and 1 at 2.20 Å)", "H2": "1 Rh at 1.66 Å and 4 Li (1 at 1.91, 1 at 2.07 and 2 at 2.23 Å)"}, "shortest_distances_of_other_pairs_Å": {"Li–Rh": 2.53, "Li–Li": 2.73, "Rh–Rh": 3.74}, "lowest_mixture_of_other_formulas": [{"formula": "Li4RhH4", "space_group": "I4/m", "share_of_atoms": 0.45, "formation_energy_eV_per_atom": -0.456, "structure_is_from": "the Materials Project"}, {"formula": "Li2RhH3", "space_group": "Immm", "share_of_atoms": 0.3, "formation_energy_eV_per_atom": -0.445, "structure_is_from": "Alexandria"}, {"formula": "Li3RhH6", "space_group": "Pnma", "share_of_atoms": 0.25, "formation_energy_eV_per_atom": -0.474, "structure_is_from": "the Materials Project"}], "energy_above_that_mixture_meV_per_atom": -15}, "notes_on_the_results": {"notes": ["With a gap as narrow as this crystal's, r²SCAN can put the wrong valley lowest, as it does in Ge.", "Through its 6 H, Li1 shares edges with 6 Li and 3 Rh, and corners with 6 Li (Li–H–Li 123 to 170°). Through its 5 H, Li2 shares edges with 5 Li and 1 Rh, and corners with 5 Li (Li–H–Li 123 to 170°) and 3 Rh. Through its 4 H, Rh shares edges with 5 Li, and corners with 6 Li.", "Another structure of this formula, one from Alexandria in space group I4/mmm, lies 5 meV per atom below the crystal, which counts as a tie, and its volume is about 17% smaller.", "The relaxed crystal is itself among the listed phases, one from the Materials Project, and the Materials Project or the COD lists a sample in its space group.", "No moments survive from a start with parallel spins.", "The band gap is indirect, from a point near k = (0.5, 0.09, 0.07) to a point near k = (0.56, 0, 0). At their nearest, the two edges' k-points lie 0.12 Å⁻¹ apart. The least direct gap lies at a point near k = (0.56, 0, 0). Here k is in the reciprocal axes of the conventional cell.", "At its size, the gap in r²SCAN is typically 20 to 40% too narrow, by our tests, and can be under half the real one."]}, "run_times": {"relaxation_and_ground_state": ["r²SCAN single point, 3 runs (16 atoms): from 7 s (320 k-points) to 12 s (384 k-points) on 4 vCPUs (AMD EPYC), summing to 29 s.", "r²SCAN relaxation (16 atoms, 144 k-points, 6 steps): 6 s on 16 vCPUs (AMD EPYC).", "r²SCAN single point with band energies (16 atoms, 180 k-points, bands at 184 k-points): 6 s on 16 vCPUs (AMD EPYC).", "r²SCAN single point with band energies, 2 runs (16 atoms, 180 k-points): 8 s (bands at 39 k-points) and 9 s (bands at 11 k-points) on 4 vCPUs (AMD EPYC).", "Together these used 6.3 vCPU-minutes."]}}